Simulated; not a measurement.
{"subject": "SnO₂ with Br on 1.04% of the O sites (5.7×10²⁰ cm⁻³)", "series": ["Dopants on 1.04% of the O sites of SnO₂ (5.7×10²⁰ cm⁻³)", "Br on O in SnO₂"], "host": {"name": "SnO₂", "space_group": "P4_2/mnm", "conventional_vectors_ang": {"a": [4.759, 0.0, 0.0], "b": [0.0, 4.759, 0.0], "c": [0.0, 0.0, 3.201]}, "about": "Its lattice was relaxed beforehand in our DFT code, with r²SCAN.", "conduction_edge_at": "Γ", "valence_edge_at": "Γ"}, "cell": {"about": "One neutral dopant in a periodic cell with the undoped lattice, so the dopants form an ordered array, all of them substitutional, with no pairs, clusters or compensating defects. It doesn't show whether so much can be dissolved, or how much of it would be active in a real sample. In particular, one neutral dopant can't form a negative DX centre by taking another's electron.", "formula": "Sn48O95Br", "nearest_dopants_apart_ang": 13.5, "vectors_ang": [[-9.519, 9.519, 0.0], [-9.519, -9.519, 0.0], [9.519, 0.0, 9.603]]}, "structure": {"method": "r²SCAN in VASP 6.6.1 (our patched build), on a k-mesh of 3×3×3, through Γ, with our own optimiser. PBEsol first relaxed 6 starts with no symmetry in a cell of 72 atoms: the dopant on its site, with its neighbours moved out or in, with a bond broken in either of two ways, and shaken. r²SCAN then relaxed the lowest few there, each with the symmetry that it nearly had, and the best once more with no symmetry and a bond stretched. The lowest, and up to three others that might be lower at this concentration, were then relaxed in this cell. A form with less symmetry is taken only if it's lower by about 0.03 eV. In r²SCAN, a dopant whose valence differs from the replaced atom's began with a moment, and unless one is given lost it, or was lower without it. A hybrid's own relaxation, which wasn't run, might trap a carrier that this leaves free.", "site": "O site, beside 3 Sn", "point_group": "mm2", "keeps_the_site's_symmetry": true, "dopant's_move_ang": 0.1, "bonds_ang": ["Sn 2.403", "Sn 2.471", "Sn 2.471"], "the_replaced_atom's_bonds_ang": ["Sn 2.058", "Sn 2.067", "Sn 2.067"], "atoms_near_the_dopant_ang": ["Br 0.000 0.000 0.000", "Sn -1.699 -1.699 0.000", "Sn 1.204 1.204 1.790", "Sn 1.204 1.204 -1.790", "O 1.948 1.948 0.000", "O -2.406 -0.567 -1.592", "O -2.406 -0.567 1.592", "O -0.567 -2.406 -1.592", "O -0.567 -2.406 1.592", "O -0.374 2.511 1.630", "O 2.511 -0.374 1.630", "O -0.374 2.511 -1.630", "O 2.511 -0.374 -1.630", "O 0.104 0.104 3.200", "O 0.104 0.104 -3.199", "O -2.782 1.877 0.000", "O 1.877 -2.782 0.000", "Sn -1.364 3.379 0.000", "Sn 3.379 -1.364 0.000", "Sn -1.381 -1.381 3.195", "Sn -1.381 -1.381 -3.195"], "other_forms": [{"energy_over_it_eV": -0.02, "site": "O site, beside 3 Sn", "point_group": "m", "keeps_the_site's_symmetry": false, "dopant's_move_ang": 0.4, "bonds_ang": ["Sn 2.415", "Sn 2.487", "Sn 2.487"]}], "notes": ["Another site or form lies close, and the other methods might prefer it."]}, "lattice_strain": {"method": "r²SCAN in VASP 6.6.1 (our patched build): the doped cell's stress, less the undoped cell's and corrected for the plane waves' cutoff and the forces left on its atoms, over the host's stiffness. This is the strain that would free the cell, to first order, averaged over the dopant's orientations. It includes the free carriers' own effect. The bands below are at the undoped lattice, and the gap's further change is the undoped host's under this strain, in r²SCAN.", "known_error": "Against measured lattices, for 17 dopants in Si, Ge, diamond, GaAs, GaSb and two oxides, the median error in the strain over the dopants' density was 0.25 Å³, or 9%, with every sign right, which passed our check. In those oxides, Nb's in SrTiO₃ was 1% too large, and Sn's in In₂O₃ 37% too small. It has no layered host.", "mean_linear_strain_percent": 0.444, "by_axis_percent": {"across c": 0.481, "along c": 0.371}, "linear_strain_over_the_dopants'_density_ang3": 7.73, "gap's_further_change_eV": -0.152}, "bands": {"method": "Each method is a self-consistent run in VASP 6.6.1 (our patched build) on the structure above, with a Gaussian smearing of 0.08 eV and no spin–orbit coupling. Our own script unfolds its orbitals by projecting them on the host's Bloch states. A doped cell's band edge is where most of the weight of the host's edge state has gone, so the dopant's own states may lie in the gap beyond it. Where the dopant splits degenerate states, an edge or valley is the mean of those that fold onto one k-point of the cell. Changes are from the same cell with no dopant, and an edge's own shift is against the mean potential at the cores of the host's atoms beyond the dopant's neighbours. A share on an atom is that of the weight within all the atoms' spheres. Carriers count as free where over half of their orbital (or 35%, if that gives a whole number of them) lies on the host's few states nearest the edge, or nearly all on its nearest dozen, and the edge itself holds some. Two filled orbitals that share one such state evenly count as one. The plane waves reach 430 eV, with the PAW files Br_GW, O_GW and Sn_d. The undoped host's Fermi surface for that many carriers comes from fine k-meshes of its primitive cell, in the same method, at 0 K, and gives the rigid bands' values. The unfolded band's shift and slope at one pair of k-points then give the values with the dopant, and those with the same carriers in a uniform background in its place. Those points lie away from the array's Bragg planes, on HSE06's surface for the nearest of 0.5, 1, 2 or 3 carriers in the cell. An ordered array also slows an orbital just by mixing in the host's states that it folds nearby, as a random alloy wouldn't. So the slope is divided by that which the same mixture of up to 14 of the nearest would have in the rigid bands. The Fermi level and the edges keep the array's repulsion between those states, except among nearly level ones, whose mean is taken. The optical mass is ne²/ε₀ωp², with ωp unscreened, so a measured plasma edge lies lower by about √ε∞. It has no enhancement by phonons. None of these functionals has the carriers' dynamical screening, which narrows a real doped crystal's gap, and only the hybrid has part of their exchange. The absorption edge is the lowest vertical transition that the carriers don't block, whether or not it's allowed, with no excitons or band tails. The band that holds no carriers is taken to shift as its edge does. The array folds host states near the conduction edge onto each other, and the dopant's self-consistent potential mixes them. The scattering potential is the root-mean-square matrix element between those that first become nearly level, about 1.07 eV from the edge and 0.57 Å⁻¹ apart, times the cell's volume. Where a second band is nearly level at the same wavevector, the mean includes the element with it too, which may be zero by symmetry. In the Born approximation the rate of scattering between them goes as its square. It isn't a mobility, and says nothing of scattering between other states. It's left out where the dopant mixes them strongly with further levels.", "known_error": "The masses missed our check against measured plasma energies: for 10 pairs of host and dopant, HSE06's median error was 32%, and the meta-GGAs' 19 to 34%. In HSE06, Mo in In₂O₃ got no mass, and counts as a miss. P in Ge was within 1%, Sn in In₂O₃ about 10% too light, C in GaAs 45% too heavy, and Nb in SrTiO₃ 65% too light. Two labs' masses for Al in ZnO themselves differ by a factor of 1.8. The rise of the absorption edge, or of the Fermi level over the valence edge, missed our check: for 10 donors in oxides and GaN, HSE06's was always above the measured one, by a median of 0.24 eV, or 82%, and the meta-GGAs' by 0.23 to 0.29 eV. It had the right order in 39 of the 41 pairs of one lab's samples that differ by over 0.05 eV. The gap's narrowing by carriers missed our check: for Si in β-Ga₂O₃ and Zn in GaAs, HSE06 gave only about 12% of that inferred from measurements, and the meta-GGAs about 5%. In our tests on F in ZnO and Al in Si, a cutoff of 620 eV with finer grids moved the meta-GGAs' change of gap, Fermi level and mass by at most 1%. For Al in 54 atoms of Si, a finer k-mesh moved HSE06's by 3%, 1% and under 1%. The array's shape matters. For 147 dopants in two shapes of cell, scaled to one concentration, r²SCAN's change of gap differed by a median of 0.012 eV (28% of it), and for one in ten by over 0.04 eV, or more than its own size. Between two shapes of cell, for 120 donors and acceptors in r²SCAN, the dopant's effect on the Fermi level differed by a median of 0.006 eV (2% of its depth), and for one in ten by over 0.04 eV (9%). Its effect on the mass differed by under 4% of the mass for nine in ten.", "r²SCAN, a meta-GGA": {"k_mesh": "3×3×3, through Γ", "spin": "It was run without spin.", "outcome": "Each dopant gives 1 free electron to the host's conduction band, or 5.7×10²⁰ cm⁻³.", "undoped_gap_eV": 1.787, "gap_change_eV": -0.013, "conduction_edge": {"shift_eV": -0.018, "weight_kept_percent": 99, "on_the_dopant_percent": 0.6}, "valence_edge": {"shift_eV": -0.004, "weight_kept_percent": 96, "on_the_dopant_percent": 1.4}, "free_electrons": {"with_the_dopant": {"fermi_level_above_the_conduction_edge_eV": 0.891, "fermi_level_above_the_valence_edge_eV": 2.665, "absorption_edge's_rise_eV": 1.005, "optical_mass_in_electron_masses": 0.347, "unscreened_plasma_energy_eV": 1.51}, "undoped_in_a_uniform_background": {"gap_change_eV": -0.003, "fermi_level_above_the_conduction_edge_eV": 0.9, "absorption_edge's_rise_eV": 1.024, "optical_mass_in_electron_masses": 0.343, "unscreened_plasma_energy_eV": 1.52}, "undoped_with_rigid_bands": {"fermi_level_above_the_conduction_edge_eV": 0.899, "absorption_edge's_rise_eV": 1.025, "optical_mass_in_electron_masses": 0.344, "optical_mass_by_axis": {"across c": 0.369, "along c": 0.303}, "unscreened_plasma_energy_eV": 1.52, "states_at_the_fermi_level_per_eV_cm3": 1.2e+21}, "rigid_bands'_change_with_spin_orbit_coupling": {"fermi_level's_depth_eV": -0.001, "optical_mass_percent": 0}}, "band_at_the_fermi_surface": {"slope_over_the_undoped_band's": 0.99, "with_only_the_seven_nearest_put_down_to_the_array": 0.99, "with_the_array's_own_slowing": 0.98, "weight_kept_percent": 97, "on_the_dopant_percent": 0.7, "mostly_in_its_shell": "s", "on_the_replaced_atom_when_undoped_percent": 0.5}, "scattering_potential_for_electrons_eV_ang3": 80.0}, "TASK, a meta-GGA made for band gaps": {"k_mesh": "3×3×3, through Γ", "spin": "It was run without spin.", "outcome": "Each dopant gives 1 free electron to the host's conduction band, or 5.7×10²⁰ cm⁻³.", "undoped_gap_eV": 2.654, "gap_change_eV": -0.034, "conduction_edge": {"shift_eV": -0.038, "weight_kept_percent": 98, "on_the_dopant_percent": 0.6}, "valence_edge": {"shift_eV": -0.004, "weight_kept_percent": 96, "on_the_dopant_percent": 1.4}, "free_electrons": {"with_the_dopant": {"fermi_level_above_the_conduction_edge_eV": 0.818, "fermi_level_above_the_valence_edge_eV": 3.438, "absorption_edge's_rise_eV": 0.912, "optical_mass_in_electron_masses": 0.361, "unscreened_plasma_energy_eV": 1.48}, "undoped_in_a_uniform_background": {"gap_change_eV": -0.01, "fermi_level_above_the_conduction_edge_eV": 0.829, "absorption_edge's_rise_eV": 0.948, "optical_mass_in_electron_masses": 0.357, "unscreened_plasma_energy_eV": 1.49}, "undoped_with_rigid_bands": {"fermi_level_above_the_conduction_edge_eV": 0.827, "absorption_edge's_rise_eV": 0.955, "optical_mass_in_electron_masses": 0.358, "optical_mass_by_axis": {"across c": 0.383, "along c": 0.316}, "unscreened_plasma_energy_eV": 1.49, "states_at_the_fermi_level_per_eV_cm3": 1.2e+21}}, "band_at_the_fermi_surface": {"slope_over_the_undoped_band's": 0.99, "with_only_the_seven_nearest_put_down_to_the_array": 0.99, "with_the_array's_own_slowing": 0.98, "weight_kept_percent": 96, "on_the_dopant_percent": 0.8, "mostly_in_its_shell": "s", "on_the_replaced_atom_when_undoped_percent": 0.5}, "scattering_potential_for_electrons_eV_ang3": 100.0}, "LAK, a meta-GGA made for gaps and bonding": {"k_mesh": "3×3×3, through Γ", "spin": "It was run without spin.", "outcome": "Each dopant gives 1 free electron to the host's conduction band, or 5.7×10²⁰ cm⁻³.", "undoped_gap_eV": 2.185, "gap_change_eV": -0.007, "conduction_edge": {"shift_eV": -0.013, "weight_kept_percent": 98, "on_the_dopant_percent": 0.6}, "valence_edge": {"shift_eV": -0.007, "weight_kept_percent": 96, "on_the_dopant_percent": 1.1}, "free_electrons": {"with_the_dopant": {"fermi_level_above_the_conduction_edge_eV": 0.852, "fermi_level_above_the_valence_edge_eV": 3.031, "absorption_edge's_rise_eV": 0.973, "optical_mass_in_electron_masses": 0.354, "unscreened_plasma_energy_eV": 1.5}, "undoped_in_a_uniform_background": {"gap_change_eV": -0.001, "fermi_level_above_the_conduction_edge_eV": 0.862, "absorption_edge's_rise_eV": 0.989, "optical_mass_in_electron_masses": 0.35, "unscreened_plasma_energy_eV": 1.5}, "undoped_with_rigid_bands": {"fermi_level_above_the_conduction_edge_eV": 0.861, "absorption_edge's_rise_eV": 0.988, "optical_mass_in_electron_masses": 0.35, "optical_mass_by_axis": {"across c": 0.376, "along c": 0.308}, "unscreened_plasma_energy_eV": 1.5, "states_at_the_fermi_level_per_eV_cm3": 1.2e+21}}, "band_at_the_fermi_surface": {"slope_over_the_undoped_band's": 0.99, "with_only_the_seven_nearest_put_down_to_the_array": 0.99, "with_the_array's_own_slowing": 0.98, "weight_kept_percent": 97, "on_the_dopant_percent": 0.7, "mostly_in_its_shell": "s", "on_the_replaced_atom_when_undoped_percent": 0.4}, "scattering_potential_for_electrons_eV_ang3": 78.0}, "no_result": {"HSE06": "It wasn't run in this cell."}, "agreement": "The methods agree on the number of free carriers. At the undoped lattice the gap narrows in r²SCAN and TASK, and changes by no more than 0.01 eV in LAK. Against the rigid bands', the optical mass changes by no more than 8% in r²SCAN, TASK and LAK."}, "run_times": ["PBEsol relaxation of a doped cell in VASP, 6 runs (72 atoms): 184 to 622 s each on 8 vCPUs (AMD EPYC, Intel Xeon).", "r²SCAN relaxation of a doped cell in VASP, 6 runs (72 to 144 atoms): 1,048 to 9,874 s each on 32 vCPUs (AMD EPYC, Intel Xeon).", "r²SCAN bands of the doped cell in VASP (144 atoms): 1,611 s on 32 vCPUs (AMD EPYC).", "r²SCAN bands of the undoped cell in VASP (144 atoms): 1,412 s on 32 vCPUs (AMD EPYC).", "r²SCAN bands of the undoped cell with carriers in a uniform background in VASP (144 atoms): 1,826 s on 32 vCPUs (AMD EPYC).", "TASK bands of the doped cell in VASP (144 atoms): 3,233 s on 32 vCPUs (AMD EPYC).", "TASK bands of the undoped cell in VASP (144 atoms): 2,735 s on 32 vCPUs (Intel Xeon).", "TASK bands of the undoped cell with carriers in a uniform background in VASP (144 atoms): 1,745 s on 32 vCPUs (AMD EPYC).", "LAK bands of the doped cell in VASP (144 atoms): 2,068 s on 32 vCPUs (Intel Xeon).", "LAK bands of the undoped cell in VASP (144 atoms): 1,776 s on 32 vCPUs (Intel Xeon).", "LAK bands of the undoped cell with carriers in a uniform background in VASP (144 atoms): 1,556 s on 32 vCPUs (AMD EPYC).", "r²SCAN stress of the doped cell in VASP (144 atoms): 4,083 s on 32 vCPUs (AMD EPYC).", "r²SCAN stress of the undoped cell in VASP (144 atoms): 2,495 s on 32 vCPUs (Intel Xeon)."]}